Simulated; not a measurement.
{"material": "amorphous SiO₂/largely crystalline HfO₂ with an oxide layer of 75% U and 25% Be", "family": "dipole layers between amorphous silica and largely crystalline hafnia", "design": {"dopant": "Be", "codopant": "U", "share": 75}, "added_cations_1e14_per_cm2": {"Be": 1.81, "U": 5.44}, "method": "Learned potentials made this structure. NEP89 quenched the two films, and PET-MAD relaxed them, and then, with every mass set to 25 u, melted the middle of the stack at 5000 K, held it at 3200 K for 4.5 ps, cooled it to 1400 K in 9 ps and then to 100 K, and relaxed it. r²SCAN at 500 eV (PAW, Γ point, dipole correction) then relaxed it for up to 12 steps, towards 0.12 eV/Å. Atoms tagged 0 stayed where the potentials put them, and those tagged 2 moved as one body. The undoped stacks' and crystalline oxides' values were calculated beforehand in the DFT code, with the same PAW files. A threshold shift is the vacuum step of a blank, which is the same stack with a layer of HfO₂, less this stack's.", "check_against_measurements": "This method missed its check: for six elements, differences between mean shifts were 0.32 V off, where 0.25 was allowed and predicting no change gives 0.44. That supports a large change's direction, and not its size. The other quantities are unchecked. No measured shift was compared for Be. No measured shift was compared for U.", "limits": "There is no silicon channel, gate metal or fixed charge, and the layer was put at the interface by hand. The potentials have no explicit long-range electrostatics. PET-MAD's energies favour large dipoles more than r²SCAN's do, so it probably exaggerates differences between layers. The slab's free faces can set its gap. The melt's height is fixed by an assumed volume for each oxide, which the added thickness mostly repeats.", "note": "This is one small glass. Its step scatters from glass to glass by 0.6 to 1.2 V, depending on the layer, so only the mean of many is a prediction. A state's shares are as the DFT code divides it among the atoms, and another division would give other shares.", "zero_of_the_shifts": "The blank only adds HfO₂ to HfO₂, which should shift nothing, yet its vacuum step lies 0.26 ± 0.05 V from that of the stack with no layer, for an unknown cause. So the zero of these shifts is unsure by about that much, and those from the blank were mostly more negative than the measured ones. This layer's mean shift is negative from the blank and positive from the stack with no layer, so the calculation doesn't show which way it moves a threshold.", "threshold_shift_of_all_cells_V": {"mean": -0.044, "standard_error": 0.062, "cells": 123, "mean_from_the_stack_with_no_layer": 0.228}, "r2SCAN": {"vacuum_step_hafnia_less_silica_eV": -2.478, "slab_gap_eV": 1.267, "highest_filled_state_shares": {"O": 0.87, "Si": 0.02, "Hf": 0.0, "U": 0.09, "Be": 0.01}, "lowest_empty_state_shares": {"O": 0.15, "Si": 0.0, "Hf": 0.01, "U": 0.84, "Be": 0.0}, "threshold_shift_V": 0.555, "largest_force_left_eV_per_angstrom": 0.11, "dopants": {"Be": {"effective_coordination_number": 3.13, "oxygen_bond_angstrom": 1.576, "share_of_its_oxygens_on_Si": 0.57, "share_of_its_oxygens_on_Hf": 0.43}, "U": {"effective_coordination_number": 4.06, "oxygen_bond_angstrom": 1.977, "share_of_its_oxygens_on_Si": 0.23, "share_of_its_oxygens_on_Hf": 0.38}}, "Si_O_Si_bridges": 42, "oxygens_on_one_Si": 14, "O_O_bonds": 0}, "structure_from_the_learned_potentials": {"cell_angstrom": [10.5, 10.5, 30.0], "elements": "O O O O O Si O Si O O O O Si O Si O Si O Si O O O O Si O Si Si Si O Si O O O Si O Si Si O Si Si O O Si O O Si O Si O O O O O O O Si Si O O O O Si O O O O O O Si O O Si O O O O Hf O Hf Hf Hf Hf O O O O O O O Hf O O O O O O Hf O Hf Hf O O O O O O Hf O O O O Hf O Hf O O O Hf O Hf O O O O Hf O O O O O Hf Hf Hf O O Hf Hf O O Hf O Hf Hf Hf O O O O O O O U O O O O O O U O O O O O Be U O Be O U U U", "tags": "1110100010101001100111111110100100011111110100100011001110100000010000101121112222212122212111212212111121221121212122222211221222121111121121121111111111111111111111111111", "positions_angstrom": [[0.723, 2.94, 9.862], [2.632, 7.721, 10.003], [6.477, 5.302, 11.303], [7.817, 4.798, 8.102], [10.476, 4.081, 12.192], [1.522, 1.25, 6.352], [5.402, 3.393, 7.845], [4.64, 0.647, 6.483], [3.364, 6.262, 12.191], [2.52, 8.545, 5.532], [4.598, 4.376, 9.889], [1.077, 5.396, 6.832], [4.26, 0.479, 9.495], [9.558, 6.74, 8.063], [8.636, 4.002, 6.946], [3.899, 1.823, 10.317], [2.169, 6.708, 11.188], [3.071, 0.876, 6.238], [10.462, 2.067, 8.705], [4.346, 0.125, 15.179], [7.506, 0.447, 19.025], [7.889, 6.898, 9.976], [3.512, 1.247, 12.918], [9.978, 2.798, 13.058], [8.947, 2.019, 12.061], [2.129, 6.734, 19.496], [4.129, 10.354, 13.556], [1.106, 8.886, 6.249], [1.453, 5.225, 14.109], [4.436, 5.568, 5.85], [0.708, 10.421, 5.789], [9.516, 4.901, 9.983], [4.964, 9.688, 5.849], [10.241, 6.297, 6.644], [1.336, 2.779, 5.746], [6.232, 9.717, 11.495], [5.933, 3.893, 10.798], [7.448, 0.186, 11.056], [3.844, 2.428, 11.819], [8.169, 1.607, 10.718], [1.048, 7.436, 12.112], [6.789, 3.128, 15.927], [2.011, 4.146, 6.378], [9.223, 1.317, 9.477], [1.316, 8.785, 7.876], [4.153, 4.334, 8.33], [2.243, 1.236, 17.245], [5.995, 3.208, 6.321], [0.04, 7.7, 5.866], [4.352, 5.691, 7.471], [3.01, 9.289, 13.219], [3.369, 5.539, 18.928], [7.597, 3.036, 6.215], [9.241, 5.176, 5.977], [2.833, 10.277, 9.292], [0.358, 4.32, 10.653], [7.247, 6.719, 11.465], [9.753, 3.099, 7.687], [6.452, 8.13, 11.623], [5.626, 4.54, 5.456], [3.855, 8.33, 7.77], [4.02, 8.399, 6.141], [4.667, 7.1, 5.404], [5.421, 1.825, 5.717], [1.115, 1.322, 7.897], [5.111, 9.945, 10.363], [2.792, 3.655, 7.732], [5.012, 0.698, 8.067], [2.661, 8.774, 8.793], [3.067, 4.83, 5.336], [7.078, 2.808, 10.295], [8.626, 5.834, 9.032], [5.043, 9.23, 18.286], [9.125, 3.25, 20.696], [2.226, 2.145, 24.662], [8.06, 6.549, 12.839], [4.321, 9.396, 20.197], [5.733, 5.601, 21.018], [7.476, 8.543, 24.235], [2.224, 5.956, 23.14], [0.475, 8.544, 24.238], [0.476, 3.292, 24.237], [7.476, 7.07, 22.847], [9.287, 5.732, 21.016], [0.475, 9.794, 22.653], [2.01, 7.312, 17.844], [0.476, 1.821, 22.848], [5.726, 7.398, 24.661], [0.476, 4.544, 22.655], [7.492, 4.573, 20.429], [9.223, 9.837, 24.609], [10.137, 6.966, 14.953], [2.172, 5.714, 21.012], [5.604, 1.12, 17.072], [9.224, 2.145, 24.661], [0.675, 5.566, 19.01], [3.976, 8.543, 24.239], [7.474, 1.82, 22.847], [5.767, 9.559, 16.522], [5.724, 5.956, 23.139], [3.977, 0.927, 19.283], [0.412, 2.754, 19.055], [2.693, 3.42, 12.334], [9.248, 0.48, 21.014], [2.225, 7.396, 24.664], [9.896, 7.864, 17.47], [5.724, 0.707, 23.137], [9.225, 7.396, 24.663], [5.925, 8.41, 20.712], [0.734, 1.962, 13.582], [3.973, 4.542, 22.656], [7.362, 9.677, 20.623], [7.475, 9.794, 22.652], [0.514, 4.209, 20.527], [3.973, 9.793, 22.654], [5.801, 0.538, 20.97], [2.223, 9.838, 24.612], [2.224, 0.708, 23.138], [0.475, 7.071, 22.848], [9.225, 0.708, 23.136], [5.725, 2.147, 24.662], [5.724, 4.588, 24.614], [7.896, 5.689, 18.85], [2.437, 3.15, 20.438], [7.475, 3.292, 24.238], [3.975, 1.82, 22.849], [7.769, 9.414, 16.566], [3.975, 7.069, 22.851], [7.473, 4.543, 22.654], [2.222, 4.587, 24.614], [9.143, 1.758, 19.259], [9.225, 5.957, 23.139], [3.745, 1.902, 16.273], [4.194, 3.31, 17.751], [8.933, 8.527, 20.131], [3.993, 4.568, 20.585], [1.989, 1.497, 19.19], [9.224, 4.586, 24.611], [3.201, 7.868, 20.057], [9.627, 10.049, 16.962], [5.726, 9.838, 24.611], [0.289, 9.541, 20.582], [9.473, 6.837, 19.197], [3.975, 3.292, 24.239], [7.527, 3.064, 18.733], [0.112, 9.925, 12.522], [0.137, 0.094, 18.816], [5.0, 5.152, 14.278], [3.015, 2.942, 14.826], [5.609, 10.182, 12.93], [7.674, 5.853, 15.715], [7.876, 7.483, 14.775], [1.543, 5.401, 10.452], [0.794, 7.721, 20.039], [5.593, 3.22, 20.413], [10.022, 4.626, 16.719], [5.278, 3.116, 12.073], [5.876, 8.05, 15.266], [0.958, 6.555, 16.368], [8.453, 8.974, 13.945], [2.009, 0.17, 20.777], [2.044, 7.702, 14.986], [2.708, 5.252, 16.373], [0.326, 9.829, 15.496], [2.168, 2.411, 13.539], [8.445, 3.702, 16.269], [9.173, 1.562, 17.136], [3.468, 4.728, 17.604], [9.113, 3.302, 14.362], [5.763, 1.84, 18.949], [3.248, 5.146, 14.02], [0.922, 8.828, 13.669]]}, "structure_after_r2SCAN": {"cell_angstrom": [10.5, 10.5, 30.0], "elements": "O O O O O Si O Si O O O O Si O Si O Si O Si O O O O Si O Si Si Si O Si O O O Si O Si Si O Si Si O O Si O O Si O Si O O O O O O O Si Si O O O O Si O O O O O O Si O O Si O O O O Hf O Hf Hf Hf Hf O O O O O O O Hf O O O O O O Hf O Hf Hf O O O O O O Hf O O O O Hf O Hf O O O Hf O Hf O O O O Hf O O O O O Hf Hf Hf O O Hf Hf O O Hf O Hf Hf Hf O O O O O O O U O O O O O O U O O O O O Be U O Be O U U U", "tags": "1110100010101001100111111110100100011111110100100011001110100000010000101121112222212122212111212212111121221121212122222211221222121111121121121111111111111111111111111111", "positions_angstrom": [[0.714, 2.95, 9.862], [2.621, 7.738, 10.008], [6.485, 5.301, 11.308], [7.817, 4.798, 8.102], [10.497, 4.093, 12.187], [1.522, 1.25, 6.352], [5.402, 3.393, 7.845], [4.64, 0.647, 6.483], [3.338, 6.323, 12.182], [2.52, 8.545, 5.532], [4.602, 4.377, 9.894], [1.077, 5.396, 6.832], [4.254, 0.485, 9.482], [9.558, 6.74, 8.063], [8.636, 4.002, 6.946], [3.902, 1.838, 10.297], [2.144, 6.726, 11.167], [3.071, 0.876, 6.238], [10.462, 2.067, 8.705], [4.358, 0.192, 15.157], [7.52, 0.549, 18.963], [7.856, 6.909, 9.939], [3.514, 1.291, 12.894], [10.009, 2.791, 13.016], [8.957, 2.017, 12.051], [2.138, 6.832, 19.409], [4.115, 10.402, 13.538], [1.106, 8.886, 6.249], [1.424, 5.273, 14.141], [4.436, 5.568, 5.85], [0.708, 10.421, 5.789], [9.498, 4.922, 10.015], [4.964, 9.688, 5.849], [10.241, 6.297, 6.644], [1.336, 2.779, 5.746], [6.224, 9.724, 11.487], [5.947, 3.892, 10.786], [7.448, 0.186, 11.067], [3.853, 2.464, 11.783], [8.173, 1.603, 10.708], [1.002, 7.451, 12.087], [6.829, 3.16, 15.822], [2.011, 4.146, 6.378], [9.227, 1.308, 9.478], [1.316, 8.785, 7.876], [4.153, 4.334, 8.33], [2.266, 1.318, 17.186], [5.995, 3.208, 6.321], [0.04, 7.7, 5.866], [4.352, 5.691, 7.471], [2.952, 9.36, 13.26], [3.392, 5.64, 18.867], [7.597, 3.036, 6.215], [9.241, 5.176, 5.977], [2.829, 10.275, 9.306], [0.356, 4.33, 10.64], [7.234, 6.73, 11.422], [9.753, 3.099, 7.687], [6.434, 8.132, 11.626], [5.626, 4.54, 5.456], [3.855, 8.33, 7.77], [4.02, 8.399, 6.141], [4.667, 7.1, 5.404], [5.421, 1.825, 5.717], [1.115, 1.322, 7.897], [5.107, 9.956, 10.361], [2.792, 3.655, 7.732], [5.012, 0.698, 8.067], [2.661, 8.774, 8.793], [3.067, 4.83, 5.336], [7.092, 2.807, 10.288], [8.626, 5.834, 9.032], [5.117, 9.338, 18.259], [9.144, 3.347, 20.624], [2.244, 2.233, 24.594], [8.1, 6.581, 12.777], [4.335, 9.477, 20.151], [5.754, 5.682, 20.941], [7.494, 8.63, 24.167], [2.242, 6.044, 23.072], [0.493, 8.632, 24.17], [0.494, 3.38, 24.169], [7.494, 7.157, 22.779], [9.308, 5.826, 20.941], [0.493, 9.882, 22.585], [2.003, 7.416, 17.762], [0.494, 1.909, 22.779], [5.744, 7.486, 24.593], [0.494, 4.632, 22.586], [7.52, 4.675, 20.349], [9.241, 9.924, 24.54], [10.167, 7.196, 14.865], [2.187, 5.813, 20.943], [5.642, 1.204, 17.045], [9.242, 2.233, 24.593], [0.698, 5.66, 18.93], [3.994, 8.63, 24.17], [7.492, 1.908, 22.779], [5.802, 9.627, 16.469], [5.743, 6.044, 23.071], [3.991, 0.996, 19.217], [0.435, 2.847, 19.006], [2.708, 3.465, 12.306], [9.266, 0.573, 20.945], [2.243, 7.484, 24.595], [9.91, 7.951, 17.401], [5.742, 0.795, 23.069], [9.243, 7.484, 24.594], [5.938, 8.506, 20.687], [0.77, 1.962, 13.53], [3.991, 4.63, 22.588], [7.383, 9.76, 20.559], [7.493, 9.881, 22.583], [0.536, 4.31, 20.458], [3.991, 9.88, 22.586], [5.822, 0.642, 20.893], [2.241, 9.925, 24.543], [2.242, 0.795, 23.07], [0.494, 7.158, 22.78], [9.243, 0.796, 23.068], [5.743, 2.234, 24.594], [5.742, 4.676, 24.545], [7.919, 5.788, 18.773], [2.461, 3.248, 20.369], [7.493, 3.38, 24.17], [3.993, 1.908, 22.78], [7.793, 9.519, 16.491], [3.993, 7.157, 22.783], [7.491, 4.631, 22.586], [2.24, 4.675, 24.546], [9.168, 1.85, 19.197], [9.244, 6.045, 23.07], [3.77, 1.967, 16.221], [4.228, 3.383, 17.719], [8.953, 8.623, 20.07], [4.006, 4.671, 20.52], [2.002, 1.588, 19.125], [9.243, 4.674, 24.543], [3.212, 7.964, 19.973], [9.651, 10.126, 16.893], [5.744, 9.926, 24.542], [0.312, 9.635, 20.517], [9.494, 6.944, 19.123], [3.993, 3.38, 24.17], [7.523, 3.153, 18.679], [0.128, 9.972, 12.4], [0.177, 0.191, 18.757], [5.005, 5.161, 14.223], [3.02, 2.984, 14.789], [5.584, 10.182, 12.92], [7.708, 5.865, 15.62], [7.87, 7.51, 14.68], [1.539, 5.413, 10.438], [0.811, 7.816, 19.974], [5.61, 3.301, 20.354], [10.059, 4.681, 16.624], [5.298, 3.108, 12.063], [5.898, 8.091, 15.27], [0.994, 6.575, 16.267], [8.316, 9.035, 13.831], [2.024, 0.275, 20.727], [2.086, 7.692, 15.006], [2.721, 5.29, 16.359], [0.252, 9.95, 15.354], [2.19, 2.444, 13.492], [8.462, 3.77, 16.196], [9.19, 1.647, 17.096], [3.515, 4.803, 17.575], [9.155, 3.296, 14.334], [5.78, 1.918, 18.906], [3.244, 5.186, 13.988], [0.865, 8.868, 13.592]]}, "run_times": ["melt and quench of 2 cells with the learned potential PET-MAD, 64 runs (172 atoms): 2,895 to 4,950 s each on 4 vCPUs (AMD EPYC, Intel Xeon).", "r²SCAN relaxation, 128 runs (172 atoms): 465 to 4,455 s each on 16 vCPUs (AMD EPYC, Intel Xeon).", "HSE06 single point, 4 runs (172 atoms): 569 to 924 s each on 16 vCPUs (AMD EPYC)."]}